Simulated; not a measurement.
{"formula": "PrFeGe2O7", "space_group": "P2_1/c", "property": "refractive index and optical absorption", "method": {"name": "r²SCAN+U by independent particles, moved to HSE06's gap, without excitons, local fields, phonons or spin–orbit coupling", "program": "our DFT code", "known_error": "We have no test on magnets or with 4f electrons held in the core, and in our tests on 54 other crystals with direct gaps over 1.2 eV, it missed the refractive index measured below the gap by 3% on average."}, "notes": ["In a magnet one shift for all transitions is crude, and those within an ion's own shell, which colour many such crystals, are missing. The 4f electrons of Pr are held in the core, so every transition from or to them is missing, and the real crystal can absorb light below these onsets.", "The onsets share the error of HSE06's gap. In our tests on 44 magnetic insulators of 3d metals, HSE06 missed the measured gap, mostly an edge of absorption, by 0.7 eV on average, and was usually too wide.", "The remaining notes are on the crystal's structure and ground state.", "Pr is calculated as trivalent, with its 4f electrons held in the core, so their moment and levels are left out. Its PAW file is pslibrary's, regenerated with an added f projector that was set by agreement with VASP.", "Pr's filled 4f level can really lie above the anions' bands, and narrow the gap greatly.", "In our tests on oxides, the gap in r²SCAN with a U missed measured ones by 0.5 eV on average, and was about as often too wide as too narrow.", "r²SCAN+U can choose the wrong magnetic order, or give one to a crystal that really has none."], "structure": {"cell": {"a": 7.285, "b": 6.654, "c": 13.047, "beta": 117.31}, "sites": [["Pr", "4e", 0.237, 0.1471, 0.4764], ["Fe", "4e", 0.2124, 0.103, 0.7323], ["Ge", "4e", 0.2157, 0.6574, 0.4603], ["Ge", "4e", 0.2959, 0.5898, 0.72], ["O", "4e", 0.0091, 0.668, 0.9228], ["O", "4e", 0.1532, 0.6872, 0.1858], ["O", "4e", 0.2071, 0.0455, 0.8741], ["O", "4e", 0.2172, 0.1064, 0.2795], ["O", "4e", 0.2519, 0.5033, 0.5795], ["O", "4e", 0.4099, 0.6761, 0.9843], ["O", "4e", 0.4369, 0.1263, 0.6963]], "relaxed_in": "r²SCAN+U (U = 2.5 eV on Fe)", "starting_structure": "a calculated one from the Materials Project"}, "values": {"refractive_index_at_long_wavelengths": 1.9, "electronic_permittivity": 3.61, "refractive_index_at_589_nm": 1.94, "refractive_index_at_589_nm_by_polarisation": {"at 53° from a": 1.89, "at 25° from c": 1.93, "along b": 2.0}, "birefringence_at_long_wavelengths": 0.092, "birefringence_at_589_nm": 0.104, "abbe_number": 30, "onset_of_direct_absorption_at_1_per_μm_eV": 4.05, "onset_above_band_gap_eV": 0.0, "onset_of_direct_absorption_at_10_per_μm_eV": 4.52, "direct_absorption_at_589_nm_per_μm": 0, "efficiency_of_an_ideal_solar_cell_0.5_μm_thick_by_direct_absorption_percent": 0.0}, "ground_state": {"method": "r²SCAN+U", "program": "our DFT code", "energy_above_hull_meV_per_atom": 0, "magnetic_order_without_4f_moments": "antiferromagnetic"}, "notes_on_the_results": {"notes": ["Every transition is moved up by 1.10 eV, which makes the least direct gap 4.05 eV, as in HSE06. That is also its band gap.", "The transition across r²SCAN+U's least direct gap is weak: its Kane energy 2|p|²/m is 0.02 eV, as a mean over polarisations. That is summed over the 2 transitions within about 0.03 eV of the lowest. The first transition at that point whose mean Kane energy is 1 eV or more lies 2.55 eV higher.", "Some polarisation reaches 1 per μm at 4.05 eV, and at 4.15 eV all of them do, a spread of 0.10 eV. The first polarisation lies nearly perpendicular to the ac plane and the last at 40° from a, 90° apart.", "Up to 11 eV, the mean ε₂, smoothed by 0.1 eV, has peaks of 1.6 at 5.1 eV and 4.0 at 9.5 eV."]}, "run_times": {"this_property": ["Our DFT code, HSE06 single point with band energies (88 atoms, 4 k-points, bands at 3 k-points, spin-polarised): 49 min on 32 vCPUs (AMD EPYC).", "Our DFT code, r²SCAN+U single point with independent-particle optics (88 atoms, 36 k-points, 18-point k-mesh for the optics, 714 bands, k·p interpolation between the k-points, spin-polarised): 8.1 min on 16 vCPUs (AMD EPYC).", "Our DFT code, r²SCAN+U single point with independent-particle optics (88 atoms, 36 k-points, 1 k-point for the optics, 212 empty bands, spin-polarised): 12 min on 16 vCPUs (AMD EPYC).", "Together these used 32 vCPU-hours."]}}